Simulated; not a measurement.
{"formula": "Mg2ZrSnO6", "space_group": "R3", "property": "band gap under pressure", "method": {"name": "r²SCAN, from cells of slightly less and more volume with the shape and atoms relaxed, at 0 K", "program": "dft", "known_error": "In our tests of r²SCAN on nine mostly stiff crystals without moments, the gap's dE/d ln V was on average 1.0 eV from the measured one and its dE/dP 7 meV per GPa, though a soft crystal's error per GPa can be many times that."}, "notes": ["The slopes leave out spin–orbit coupling, which can change them.", "The remaining notes are on the crystal's structure and ground state.", "The gap in r²SCAN is typically 20 to 30% too narrow, by our tests."], "values": {"gap_slope_with_pressure_meV_per_GPa": 37.0, "gap_slope_with_log_volume_eV": -6.27, "least_direct_gap_slope_with_log_volume_eV": -5.92, "hydrostatic_bulk_modulus_GPa": 169}, "structure": {"cell": {"a": 5.262, "c": 14.176}, "sites": [["Mg", "3a", 0, 0, 0], ["Mg", "3a", 0, 0, 0.4961], ["Zr", "3a", 0, 0, 0.2098], ["Sn", "3a", 0, 0, 0.7063], ["O", "9b", 0.0338, 0.3601, 0.7713], ["O", "9b", 0.0349, 0.6695, 0.2725]], "relaxed_in": "r²SCAN", "starting_structure": "a calculated one from the Alexandria database"}, "ground_state": {"method": "r²SCAN", "program": "dft", "energy_above_hull_meV_per_atom": 35, "band_gap_eV": 4.8, "band_gap_with_spin_orbit_eV": 4.8, "magnetic_order": "none"}, "notes_on_the_results": {"notes": ["With 2% less and more volume (steps of 0.02 in ln V), and the shape and atoms relaxed, the pressure changes by +3.51 and −3.27 GPa, which is a bulk modulus of 169 GPa. Each 1% of volume changes a by 0.30% and c by 0.40%.", "The r²SCAN gap changes by +122 meV when squeezed and by −129 meV when stretched, so dE/d ln V is −6.27 eV and dE/dP is 37.0 meV per GPa.", "The least direct gap changes by +115 meV when squeezed and by −122 meV when stretched, so its dE/d ln V is −5.92 eV and its dE/dP is 34.9 meV per GPa."]}, "run_times": {"this_property": ["r²SCAN relaxation in a fixed cell, 5 runs (10 atoms, 7×7×7 k-mesh): from 7 s (1 step) to 25 s (3 steps) on 16 vCPUs, summing to 67 s.", "r²SCAN single point with band energies, 3 runs (10 atoms, 98 k-points, bands at 52 k-points): 5 to 6 s each on 4 vCPUs (AMD EPYC), summing to 17 s.", "Together these used 19 vCPU-minutes."]}}